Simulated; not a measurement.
{"formula": "SrNbO2N", "space_group": "I4cm", "property": "effective masses", "method": {"name": "r²SCAN without spin–orbit coupling or phonons, as the bare bands' conductivity masses, averaged over each edge's carriers at 300 K", "program": "The DFT code and BoltzTraP2 26.3.1", "known_error": "In our tests against HSE06 with spin–orbit coupling, r²SCAN's mean masses were 8% off for the electrons of 12 semiconductors and 13% off for the holes of nine, which were mostly too light."}, "notes": ["A carrier's mass is the harmonic mean over directions.", "The distance to the next band is the least at one k-point, among the states within 0.1 eV of the edge.", "Coordinates of k are in the reciprocal axes of the conventional cell.", "The remaining notes are on the crystal's structure and ground state.", "The gap in r²SCAN is typically 20 to 30% too narrow, by our tests."], "caution": "The crystal's structure or ground state is in some doubt; see the notes after the results.", "structure": {"cell": {"a": 5.576, "c": 8.633}, "sites": [["Sr", "4b", 0.5, 0, 0], ["Nb", "4a", 0, 0, 0.2378], ["O", "8c", 0.2001, 0.7001, 0.2696], ["N", "4a", 0, 0, 0.0267]], "relaxed_in": "r²SCAN", "starting_structure": "a calculated one from the Alexandria database"}, "values": {"electron_mass_mₑ": 0.62, "electron_masses_by_direction_mₑ": {"in the ab plane": 0.42, "along c": 12}, "electron_density_of_states_mass_mₑ": 1.2, "effective_density_of_conduction_states_at_300_K_per_cm3": 3.3e+19, "conduction_bottom_at": "Γ", "distance_to_the_next_conduction_band_eV": 1.34, "hole_mass_mₑ": 0.57, "hole_masses_by_direction_mₑ": {"in the ab plane": 12, "along c": 0.19}, "hole_density_of_states_mass_mₑ": 5.9, "effective_density_of_valence_states_at_300_K_per_cm3": 3.6e+20, "valence_top_at": "near k = (0.5, 0, 0)", "distance_to_the_next_valence_band_eV": 0.19}, "ground_state": {"method": "r²SCAN", "program": "dft", "energy_above_hull_meV_per_atom": 17, "magnetic_order": "none"}, "notes_on_the_results": {"notes": ["The remaining notes are on the crystal's structure and ground state.", "The crystal lies 17 meV per atom above another structure of this formula, one from OQMD in space group Ima2."]}, "run_times": {"this_property": ["r²SCAN single point with band energies (10 atoms, 75 k-points, bands at 50 k-points): 15 s on 4 vCPUs (Intel Xeon).", "r²SCAN single point with band energies, 5 runs (10 atoms, 75 k-points): from 8 s (bands at 248 k-points) to 17 s (bands at 258 k-points) on 16 vCPUs, summing to 57 s.", "BoltzTraP2, band interpolation and Boltzmann transport (10 atoms, 4 bands, 744 irreducible k-points): 29 s on 4 vCPUs (AMD EPYC).", "Together these used 18 vCPU-minutes."]}}